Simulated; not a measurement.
{"formula": "Rb5ErHfMo6O24", "space_group": "R-3c", "property": "band gap", "method": {"name": "HSE06, without phonons or spin–orbit coupling", "program": "our DFT code"}, "notes": ["Real 4f levels can lie within the gap, and absorb light below it.", "Coordinates of k are in the reciprocal axes of the conventional cell.", "The remaining notes are on the crystal's structure and ground state.", "Er is calculated as trivalent, with its 4f electrons held in the core, so their moment and levels are left out. Its PAW file is pslibrary's, regenerated with an added f projector that was set by agreement with VASP."], "structure": {"cell": {"a": 10.775, "c": 38.744}, "sites": [["Rb", "12c", 0, 0, 0.1467], ["Rb", "18e", 0.3894, 0, 0.25], ["Er", "6b", 0, 0, 0], ["Hf", "6a", 0, 0, 0.25], ["Mo", "36f", 0.0202, 0.3926, 0.367], ["O", "36f", 0.0017, 0.2727, 0.8427], ["O", "36f", 0.0231, 0.2509, 0.3877], ["O", "36f", 0.0366, 0.1779, 0.4647], ["O", "36f", 0.0793, 0.1806, 0.719]], "relaxed_in": "r²SCAN", "starting_structure": "a calculated one from the Materials Project"}, "values": {"band_gap_eV": 5.35, "gap_type": "direct", "valence_top_at": "zone-boundary point k = (0, 0.5, 1)", "conduction_bottom_at": "zone-boundary point k = (0, 0.5, 1)", "least_direct_gap_eV": 5.35}, "ground_state": {"method": "r²SCAN", "program": "our DFT code", "energy_above_hull_meV_per_atom": 0, "band_gap_eV": 4.27, "magnetic_order_without_4f_moments": "none"}, "notes_on_the_results": {"on_the_method": {"known_error": "In our tests on 35 oxides of early transition metals to which it gave over 4 eV, HSE06's gap was always wider than the measured one, mostly an edge of absorption, by 1.0 eV on average."}}, "run_times": {"this_property": ["Our DFT code, HSE06 single point with band energies (74 atoms, 4 k-points, bands at 2 k-points): 6.6 min on 32 vCPUs (Intel Xeon)."]}}